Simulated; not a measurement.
{"formula": "Rb4MgCl6", "space_group": "R-3c", "property": "relaxed structure and formation energy", "method": {"name": "r²SCAN+rVV10", "program": "dft", "known_error": "On compounds with a large volume per atom in our tests, it missed measured formation enthalpies by 0.06 eV per atom and volumes by 1.7% on average. Its competing phases and elements may have used any of our builds. Put on one zero, their energies agreed within 0.13 meV per atom in nine of ten, but about one magnetic run in fifty ended in another state."}, "notes": ["A learned potential took the relaxation's first steps, and DFT finished it. No distortion of lower symmetry was looked for, except any that an order of spins or orbitals brings, so the crystal may be unstable against one.", "The hull is built from a list of measured and predicted phases of these elements, in the same method. Most of those were relaxed by a learned potential and then loosely by DFT, which in a few left the potential's cell as it was.", "A label such as Rb1 counts that element's sites, in the structure's order.", "The formation energy is relative to bcc Rb, hcp Mg and Cl₂ molecules.", "Our list of phases has no other structure of this formula, so none was compared.", "The gap of a halide in r²SCAN+rVV10 is typically 25 to 35% too narrow, by our tests."], "structure": {"cell": {"a": 12.202, "c": 15.452}, "sites": [["Rb", "6a", 0, 0, 0.25], ["Rb", "18e", 0.3688, 0, 0.25], ["Mg", "6b", 0, 0, 0], ["Cl", "36f", 0.0245, 0.1813, 0.405]], "relaxed_in": "r²SCAN+rVV10", "before_relaxation": {"source": "a calculated one from the Alexandria database", "space_group": "R-3c", "cell": {"a": 12.568, "c": 15.73}, "sites": [["Rb", "6a", 0, 0, 0.25], ["Rb", "18e", 0.3706, 0, 0.25], ["Mg", "6b", 0, 0, 0], ["Cl", "36f", 0.0253, 0.1785, 0.4056]]}}, "values": {"formation_energy_eV_per_atom": -2.3, "energy_above_hull_meV_per_atom": 0, "cohesive_energy_eV_per_atom": 3.48, "band_gap_eV": 5.44, "gap_is_direct": false, "least_direct_gap_eV": 5.46, "density_g_per_cm3": 2.89, "volume_Å3_per_atom": 30.19, "magnetic_order": "none", "dimensions_of_bonding": 3, "is_polar": false, "nearest_neighbours_Å": {"Mg–Cl": 2.54, "Rb–Cl": 3.17}, "neighbours": {"Rb1": "6 Cl at 3.17 Å [distorted RbCl₆ trigonal prism]", "Rb2": "8 Cl at 3.29 to 3.43 Å", "Mg": "6 Cl at 2.54 Å [MgCl₆ octahedron]", "Cl": "1 Mg at 2.54 Å and 5 Rb at 3.17 to 3.43 Å"}, "shortest_distances_of_other_pairs_Å": {"Rb–Mg": 3.86}, "lowest_mixture_of_other_formulas": [{"formula": "Rb2MgCl4", "space_group": "I4/mmm", "share_of_atoms": 0.636, "formation_energy_eV_per_atom": -2.31, "structure_is_from": "the Materials Project"}, {"formula": "RbCl", "space_group": "Pm-3m", "share_of_atoms": 0.364, "formation_energy_eV_per_atom": -2.282, "structure_is_from": "the Materials Project"}], "energy_above_that_mixture_meV_per_atom": 0}, "notes_on_the_results": {"notes": ["The RbCl in the mixture lies 5 meV per atom below its usual form, which is in space group Fm-3m (COD 9009736).", "The relaxed crystal is itself among the listed phases, one from Alexandria.", "No moments survive from a start with parallel spins.", "The band gap is indirect, from the zone-boundary point k = (0, 0.5, 1) to Γ. The least direct gap lies at Γ. Here k is in the reciprocal axes of the conventional cell."]}, "run_times": {"relaxation_and_ground_state": ["The learned potential PET-MAD, first guess at the structure, which DFT may not use (22 atoms): 15 s on 4 vCPUs (Intel Xeon).", "r²SCAN+rVV10 single point, 2 runs (22 atoms): 25 s (54 k-points) and 28 s (3×3×3 k-mesh, spin-polarised) on 4 vCPUs (Intel Xeon Platinum 8488C).", "r²SCAN+rVV10 relaxation (22 atoms, 3×3×3 k-mesh, 5 steps): 23 s on 4 vCPUs (Intel Xeon Platinum 8488C).", "r²SCAN+rVV10 single point with band energies, 2 runs (22 atoms, 3×3×3 k-mesh): 17 s (bands at 28 k-points) and 29 s (bands at 20 k-points) on 4 vCPUs.", "Together these used 9.1 vCPU-minutes."]}}